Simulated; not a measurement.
{"material": "amorphous W₆₇B₃₃", "nominal_atomic_percent": {"B": 33.0, "W": 67.0}, "how_its_cells_were_made": "The learned potential PET-MAD-S 1.6 cooled 6 melts of about 100 atoms (starting temperature 4500 K) at 120 K/ps, with its pressure corrected to DFT's, to 45% of their starting temperature, and then to 300 K in a few ps. VASP, in r²SCAN at one k-point, without spin, then relaxed each glass's atoms and volume at 0 K. So fast a quench leaves more disorder than a real glass has, and the composition may really crystallise or unmix.", "cell": "Number 5 of 6. One cell's values scatter about the glass's.", "atoms_in_the_cell": {"B": 32, "W": 65}, "structure": {"method": "A learned potential's quench, relaxed in r²SCAN by VASP.", "cubic_cell_side_angstrom": 10.759, "positions_angstrom": {"B": [[4.04, 5.51, 3.92], [9.35, 3.04, 10.16], [9.58, 9.6, 5.27], [8.2, 8.22, 8.06], [6.84, 0.33, 3.43], [6.91, 4.57, 5.87], [6.85, 1.83, 1.63], [3.57, 3.33, 6.6], [2.79, 4.38, 7.88], [1.49, 3.58, 8.92], [4.95, 6.96, 3.43], [7.07, 0.17, 7.17], [5.02, 3.46, 9.72], [0.58, 10.21, 9.17], [3.64, 1.57, 6.33], [7.18, 5.4, 0.78], [4.96, 9.79, 9.85], [2.36, 7.8, 1.81], [9.75, 10.37, 9.87], [10.08, 7.29, 0.77], [10.55, 5.61, 1.61], [7.7, 3.85, 7.38], [0.46, 3.25, 4.51], [10.33, 1.6, 7.1], [2.54, 0.98, 2.66], [6.76, 7.44, 3.91], [10.09, 2.14, 0.73], [1.76, 0.44, 1.15], [1.68, 7.13, 6.45], [3.75, 9.02, 8.56], [3.97, 3.87, 2.79], [5.88, 8.5, 10.47]], "W": [[7.34, 9.93, 9.25], [5.57, 3.7, 1.15], [0.11, 0.93, 5.0], [3.01, 2.27, 0.81], [0.27, 5.41, 5.51], [5.79, 7.89, 8.25], [2.83, 7.6, 3.94], [1.58, 8.55, 8.23], [8.33, 1.12, 0.02], [4.84, 1.43, 2.71], [8.48, 6.62, 2.22], [8.17, 9.16, 3.55], [5.15, 4.71, 7.67], [3.42, 2.27, 8.57], [3.67, 7.95, 10.57], [3.19, 4.72, 10.1], [0.91, 5.74, 8.28], [8.34, 1.72, 8.24], [9.7, 10.17, 7.47], [7.76, 7.37, 10.3], [9.65, 4.48, 3.43], [1.34, 6.52, 0.19], [1.73, 0.31, 7.21], [6.1, 2.34, 6.97], [9.94, 7.58, 6.6], [2.8, 10.68, 9.9], [3.71, 8.67, 6.3], [9.15, 3.18, 5.72], [3.88, 5.93, 1.72], [4.89, 0.01, 7.82], [3.0, 10.68, 4.62], [5.43, 6.56, 5.63], [0.61, 10.21, 2.83], [7.27, 3.82, 9.59], [10.04, 8.07, 9.34], [2.89, 5.34, 5.8], [0.68, 3.86, 0.2], [3.47, 9.84, 1.9], [0.99, 9.04, 5.43], [8.25, 0.67, 5.32], [8.34, 6.28, 4.98], [5.53, 0.45, 5.29], [9.88, 3.91, 8.14], [5.29, 9.19, 3.79], [5.53, 5.93, 10.08], [4.97, 3.63, 4.93], [3.41, 6.67, 8.14], [6.43, 5.19, 3.28], [0.29, 1.64, 9.3], [2.63, 2.6, 4.29], [1.68, 4.98, 2.92], [9.44, 5.44, 10.32], [9.09, 9.32, 1.1], [6.05, 7.59, 1.65], [0.99, 9.13, 0.47], [8.37, 3.6, 1.42], [0.19, 7.44, 2.96], [6.52, 10.23, 1.34], [1.28, 3.04, 6.68], [0.65, 2.26, 2.45], [7.14, 8.77, 6.12], [8.96, 1.01, 2.58], [7.17, 2.69, 3.88], [5.43, 1.28, 10.42], [7.77, 6.06, 7.67]]}}, "density": {"method": "The volume that VASP's r²SCAN gave after the learned potential's quench.", "known_error": "Against 31 measured amorphous metals it was 3% high on average, and its root-mean-square error in a change was 9%.", "g_per_cm3": 16.4}, "resistivity": {"method": "Calculated by the Kubo–Greenwood formula, in r²SCAN without spin, by our plane-wave PAW DFT code, at 500 eV on a shifted 3×3×3 mesh. The formula's delta function is broadened to a half-width of 0.1 eV at 1/e of its height. The conductivity is averaged over the axes. The structure is VASP's relaxed one, with no thermal motion, so the temperature enters only by the Fermi function. Spin–orbit coupling, localisation beyond the cell, and a real sample's impurities, voids and surfaces are left out.", "known_error": "It narrowly missed our bar on 93 measured amorphous metals with under 40% of Mn, Fe and Co. It was about 10% low on average, and the root-mean-square error of the logarithm was 26% (32% among films), against 53% for one constant. By a split made afterwards, the 71 that are based on transition metals give 21% against 28%, with 83% of clearly different pairs in the right order, where our bar is 85%. All ten that measure over 300 µΩ cm came out at 0.4 to 0.7 of that. Only one of the 93 held nitrogen, and none was a boride or phosphide of an early transition metal.", "cautions": ["Some of these results are doubtful; see the notes after them."], "at_300_k_microohm_cm": 160.0, "at_other_broadenings_microohm_cm": {"0.05 eV": 167.0, "0.2 eV": 157.0, "0.4 eV": 151.0}, "notes_on_the_results": {"cautions": ["In this cell, the program found no broadening at which the conductivity is level at 300 K.", "Among the checked alloys that were calculated at 100 to 200 µΩ cm, one constant did as well as this method (22%), so a small difference from another such alloy may not be real."]}}, "density_of_states": {"method": "Our sums over the same levels, in r²SCAN without spin, by our plane-wave PAW DFT code, each broadened by exp(−x²/s²) with s = 0.15 eV, and counting both spins.", "known_error": "It wasn't checked against measurements. A measured Sommerfeld coefficient is larger than the bare one, by the electrons' coupling to vibrations and spins.", "at_the_fermi_level_per_ev_and_atom": 0.42}, "run_times": ["r²SCAN ground state and Kubo–Greenwood sums in our DFT code (97 atoms): 124 s on 16 vCPUs (AMD EPYC)."]}